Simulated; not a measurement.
{"formula": "CaMgSe2", "space_group": "R-3m", "property": "phonon spectrum", "method": {"name": "harmonic phonons by finite displacements in r²SCAN", "program": "The DFT code for the forces and phonopy 4.13 for the interpolation, with our own scripts for the force constants and sums", "known_error": "In our tests of r²SCAN on insulators without moments, the highest optical frequency at Γ, without any longitudinal shift, was typically 1.3% from the measured one (91 crystals) and the entropy at 298 K 1.2% (62), with nine in ten within about 6 and 4%, but one soft polar mode was 30% too low."}, "notes": ["The force constants are from frozen waves at 8 distinct wavevectors, on a superlattice that is at least 16 Å across.", "The LO–TO splitting is from Born charges and ε∞ found by perturbation theory with r²SCAN.", "The optical frequencies at Γ are without the shift of the longitudinal modes.", "The sums over the modes are given whether or not the crystal survives to each temperature, and leave out anharmonicity and thermal expansion.", "An instability between the calculated wavevectors could be missed, as could a weak one to a uniform strain.", "The Debye temperature is that of a Debye spectrum with the same mean frequency, and can lie far from the usual one, which rests on the sound waves.", "The dispersion's lines are in the reciprocal axes of the conventional cell, and run from Γ up to the wave that doubles the primitive cell. A point with * is interpolated, which is least sure for the lowest branches, and can make a real mode imaginary. At ζ = 0 the longitudinal modes have their shift for that direction.", "Wavevectors q are in the reciprocal axes of the conventional cell.", "The remaining notes are on the crystal's structure and ground state.", "The gap in r²SCAN is typically 20 to 30% too narrow, by our tests."], "values": {"has_imaginary_modes": false, "highest_frequency_cm-1": 303, "optical_frequencies_at_gamma_cm-1": [116, 116, 159, 159, 171, 181, 184, 184, 289], "highest_longitudinal_frequency_at_gamma_cm-1": 303, "frequencies_at_zone_boundary_cm-1": {"q = (0, 0, 3/2)": [69, 69, 81, 81, 118, 122, 175, 175, 176, 176, 274, 303], "q = (0, 1/2, 1)": [88, 90, 115, 116, 132, 160, 161, 169, 190, 192, 206, 290], "q = (1/2, 0, 1/2)": [90, 112, 120, 124, 136, 149, 174, 180, 181, 196, 228, 238]}, "dispersion_cm-1": {"(ζ, 0, 0)": {"ζ = 0": [0, 0, 0, 116, 116, 159, 159, 171, 181, 184, 289, 291], "ζ = 3/8*": [84, 104, 110, 124, 139, 146, 170, 175, 182, 201, 210, 272], "ζ = 3/4": [70, 70, 102, 116, 137, 157, 158, 186, 188, 194, 229, 248], "ζ = 9/8*": [60, 65, 91, 99, 105, 147, 170, 170, 177, 191, 263, 286], "ζ = 3/2": [88, 90, 115, 116, 132, 160, 161, 169, 190, 192, 206, 290]}, "(ζ, ζ, 0)": {"ζ = 0": [0, 0, 0, 116, 116, 159, 159, 171, 181, 184, 289, 291], "ζ = 1/6*": [76, 85, 116, 121, 125, 145, 163, 181, 194, 195, 220, 273], "ζ = 1/4": [103, 112, 117, 122, 138, 156, 159, 189, 196, 198, 199, 248], "ζ = 1/3*": [104, 117, 122, 130, 143, 155, 168, 179, 194, 198, 222, 222], "ζ = 1/2": [88, 90, 115, 116, 132, 160, 161, 169, 190, 192, 206, 290]}, "(0, 0, ζ)": {"ζ = 0": [0, 0, 0, 116, 116, 159, 159, 171, 184, 184, 272, 303], "ζ = 3/8*": [21, 21, 34, 112, 112, 162, 162, 168, 183, 183, 273, 303], "ζ = 3/4*": [40, 40, 65, 102, 102, 157, 167, 167, 181, 181, 273, 303], "ζ = 9/8*": [58, 58, 90, 90, 95, 141, 172, 172, 179, 179, 273, 303], "ζ = 3/2": [69, 69, 81, 81, 118, 122, 175, 175, 176, 176, 274, 303]}}, "density_of_states": {"bin_width_cm-1": 20, "percent_of_modes": [0, 0, 1, 3, 10, 14, 10, 11, 14, 19, 5, 3, 3, 3, 2, 0]}, "mean_frequency_cm-1": 158, "mean_frequency_by_element_cm-1": {"Ca": 181, "Mg": 188, "Se": 132}, "debye_temperature_of_the_mean_frequency_K": 303, "widest_gap_cm-1": 0, "zero_point_energy_meV_per_atom": 29.4, "vibrational_free_energy_meV_per_atom": {"50 K": 29, "100 K": 25, "200 K": 6, "298 K": -24, "600 K": -159, "1000 K": -399}, "vibrational_entropy_J_per_K_mol_atoms": {"50 K": 2.9, "100 K": 11.1, "200 K": 24.8, "298 K": 34.0, "600 K": 50.9, "1000 K": 63.6}, "isochoric_heat_capacity_J_per_K_mol_atoms": {"50 K": 7.1, "100 K": 16.5, "200 K": 22.2, "298 K": 23.7, "600 K": 24.6, "1000 K": 24.8}, "isochoric_specific_heat_at_298_K_J_per_g_K": 0.426, "mean_on_site_force_constant_N_per_m": {"Ca": 83, "Mg": 54, "Se": 89}, "rms_displacement_along_one_axis_at_298_K_Å": {"Ca": 0.095, "Mg": 0.111, "Se": 0.089}, "rms_displacement_along_one_axis_at_0_K_Å": {"Ca": 0.051, "Mg": 0.064, "Se": 0.043}, "rms_displacement_by_axis_at_298_K_Å": {"Ca": {"c": 0.099, "perpendicular to c": 0.094}, "Mg": {"c": 0.109, "perpendicular to c": 0.111}, "Se": {"c": 0.088, "perpendicular to c": 0.089}}}, "structure": {"cell": {"a": 4.034, "c": 19.771}, "sites": [["Ca", "3a", 0, 0, 0], ["Mg", "3b", 0, 0, 0.5], ["Se", "6c", 0, 0, 0.2433]], "relaxed_in": "r²SCAN", "starting_structure": "a calculated one from the Alexandria database"}, "ground_state": {"method": "r²SCAN", "program": "dft", "energy_above_hull_meV_per_atom": 27, "magnetic_order": "none"}, "notes_on_the_results": {"notes": ["The zone's boundary is listed only where a wave doubles the cell. The softest mode there has 73% of its kinetic energy on Se and 27% on Ca, and moves the atoms mostly perpendicular to c. Ca moves furthest.", "The spectrum has no gap wider than 6 cm⁻¹."]}, "run_times": {"this_property": ["r²SCAN single point, 19 runs: from 8 s (4 atoms, 256 k-points) to 28 s (8 atoms, 128 k-points) on 4 vCPUs (AMD EPYC), summing to 6.9 min.", "r²SCAN single point, 15 runs (16 atoms, 64 k-points): 14 to 34 s each on 16 vCPUs, summing to 4.3 min.", "r²SCAN DFPT permittivity and Born charges with their ground state (4 atoms, 108 k-points, further k-points of its own for the field's response): 21 s on 4 vCPUs (AMD EPYC).", "phonopy, phonon spectrum and thermal properties from given force constants (4 atoms): 2 s on 4 vCPUs (Intel Xeon).", "phonopy, phonon density of states from given force constants (4 atoms): 1 s on 4 vCPUs (Intel Xeon).", "phonopy, phonon dispersion from given force constants (4 atoms): 1 s on 4 vCPUs (Intel Xeon).", "Together these used 99 vCPU-minutes."]}}